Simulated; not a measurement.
{"formula": "MgIn2F4", "space_group": "C2/c", "property": "surface energy and band edges", "of": {"face": "(1 1 0)", "termination": "In, with F at 0.98 Å beneath it as cut"}, "method": {"name": "r²SCAN on a slab, with HSE06 for the band edges that are marked so", "program": "dft", "known_error": "In our tests on ten faces, ionisation energies were on average 0.4 eV off in HSE06 and 0.8 in r²SCAN, and up to 1.1 and 1.7 too low (MgO), and seven faces' affinities 0.3 and 0.4 eV off on average, and up to 0.9 and 1.2; the surface energy is untested."}, "notes": ["The cut isn't flat, but goes round some atoms.", "The cut breaks 5.6 In–F (2.36 Å) bonds per nm², for the two new faces together.", "The slab is bare and stoichiometric. A learned potential (PET-OMat) chose its cut and starting positions, from which r²SCAN relaxed it, with its middle held. A reconstruction may have been missed.", "The remaining notes are on the crystal's structure and ground state.", "The gap of a halide in r²SCAN is typically 25 to 35% too narrow, by our tests."], "caution": "Some of these results are doubtful; see the notes after them.", "structure": {"cell": {"a": 10.373, "b": 8.504, "c": 5.287, "beta": 93.5}, "sites": [["Mg", "4e", 0, 0.0866, 0.25], ["In", "8f", 0.1584, 0.3557, 0.7373], ["F", "8f", 0.0975, 0.0869, 0.5864], ["F", "8f", 0.1333, 0.2325, 0.1263]], "relaxed_in": "r²SCAN", "starting_structure": "a calculated one from the Alexandria database", "slab": {"atoms": 42, "thickness_A": 19.7, "surface_cell": {"a": 5.29, "b": 6.71, "gamma": 92.7}}}, "values": {"surface_energy_J_per_m2": 0.13, "ionisation_energy_eV": 4.21, "electron_affinity_eV": 2.7, "ionisation_energy_hse06_eV": 4.23, "electron_affinity_hse06_eV": 2.43, "gap_at_face_eV": 1.51, "tensile_surface_stress_averaged_over_directions_N_per_m": 0.4, "outer_atoms_move_out_from_slab_middle_A": {"In": -0.11}}, "ground_state": {"method": "r²SCAN", "program": "dft", "energy_above_hull_meV_per_atom": 63, "magnetic_order": "none"}, "notes_on_the_results": {"notes": ["Relaxing moves In atoms by up to 1.3 Å, so the values are of a face that has rearranged, and may no longer end as it was cut.", "The face is weakly bound and r²SCAN lacks long-range dispersion forces, so its surface energy may be too low.", "Another cut of this face gives 0.21 J/m².", "The remaining notes are on the crystal's structure and ground state.", "The crystal's relaxation began in space group P-1 with 14 atoms in the primitive cell, and ended within 0.03 Å of the higher symmetry of space group C2/c."]}, "run_times": {"this_property": ["The learned potential PET-OMat, first guess at the structure, which DFT may not use (14 atoms): 11 s on 4 vCPUs (AMD EPYC).", "The learned potential PET-OMat, screening and relaxations of candidate slabs, 3 runs (at most 128 atoms): from 57 s (1 face) to 4.6 min (15 faces) on 16 vCPUs (Intel Xeon), summing to 6.8 min.", "r²SCAN relaxation in a fixed cell, 10 runs (cell with vacuum): from 10 s (28 atoms, 12 k-points, 7 steps) to 92 s (42 atoms, 8 k-points, 9 steps) on 16 vCPUs, summing to 7.0 min.", "r²SCAN single point, 12 runs (cell with vacuum): from 6 s (28 atoms, 12 k-points) to 39 s (42 atoms, 8 k-points) on 16 vCPUs, summing to 4.5 min.", "r²SCAN single point, 6 runs: from 10 s (14 atoms, 60 k-points) to 23 s (28 atoms, 6 k-points, cell with vacuum) on 4 vCPUs (Intel Xeon), summing to 1.8 min.", "r²SCAN single point with band energies, 5 runs (cell with vacuum): from 34 s to 90 s (both of those: 70 atoms, 8 k-points, bands at 22 k-points) on 16 vCPUs, summing to 5.2 min.", "r²SCAN single point with band energies, 2 runs (14 atoms, bands at 1 k-point): 16 s (36 k-points) and 20 s (48 k-points) on 4 vCPUs (Intel Xeon).", "HSE06 single point with band energies (14 atoms, 48 k-points, bands at 3 k-points): 10 s on 16 vCPUs (AMD EPYC).", "HSE06 single point, 5 runs (6 k-points, cell with vacuum): from 17 s (28 atoms) to 2.6 min (42 atoms) on 16 vCPUs, summing to 6.0 min.", "Together these used 8.1 vCPU-hours.", "These runs were for 5 cuts of its faces together."]}}